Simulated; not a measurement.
{"what": "the O 1s and Si 2p XPS lines at a defect", "defect": "interstitial H", "place": "2.8 Å into the amorphous SiO₂ from interface 3, the second interface of SiO₂ with Hf₀.₅Zr₀.₅O₂", "stack": "Hf₀.₅Zr₀.₅O₂/SiO₂ on Si(001)", "series": ["XPS lines: interstitial H in a stack of Hf₀.₅Zr₀.₅O₂/SiO₂ on Si(001), by its depth at interface 3, the second interface of SiO₂ with Hf₀.₅Zr₀.₅O₂"], "model": "The clean cell has 289 atoms and is 10.9 × 10.9 Å in the plane. It repeats 16 Å of Si, 6 Å of amorphous SiO₂, 10 Å of amorphous Hf₀.₅Zr₀.₅O₂ and 6 Å of amorphous SiO₂, with no vacuum. The cell is a periodic stack of 16 Å of Si(001), at its own r²SCAN lattice in the plane, and 10 Å of amorphous Hf₀.₅Zr₀.₅O₂, of about 7.5 g/cm³, with 6 Å of amorphous SiO₂ between them on each side. The channel's two faces have 24 Si–O and 4 Si–H bonds, and 2 Si–Si between their own atoms. The film has just enough oxygen to close every shell. The learned potentials NEP89 and PET-MAD melted the film and cooled it over about 160 ps, with restraints that kept the faces' chosen bonds, the layers and a small dipole, and kept it from crystallising. It was chosen from several such quenches for a clean gap and a weak field in the channel, in r²SCAN, as HfO₂/SiO₂ on Si(001), whose elements were then changed. r²SCAN made and undid 12 defects in it, to let it settle, and relaxed its atoms and its period. A real interface has many local structures, and this is only one model.", "method": "XPS binding energies by ΔSCF in VASP 6.6.1, with plane waves to 420 eV and PAW potentials, in the screened hybrid HSE06, the meta-GGA r²SCAN and the GGA PBEsol, each self-consistent. A binding energy is the total energy with one core electron taken from one atom, less the ground state's, with the atoms held. The valence electrons relax about the hole. The hole is spherical and has no spin, and the other core electrons are frozen, so there are no multiplets, spin–orbit splittings, satellites or widths. The structures were relaxed beforehand in our DFT code's HSE06. The runs have the one k-point (¼, ¼, ¼). The electron leaves the cell, and the hole's periodic images are removed by this study's own solution of Komsa and Pasquarello's model, with the layers' calculated optical permittivities. That leaves a lone hole at its nearest interface, with the thick layer on each side going on for ever, and with any layer of under 8.5 Å between them as it is. No layer has free carriers. The defect has the lowest form that a search found near its site, from starts that were built by rule or proposed by learned potentials. It's named as it was built, and its bonds show what it became. Only a few of the added and near atoms have a hole. Most near ones were picked for a bond to an added atom or for the largest change of their potential in our DFT code, so they aren't typical. Each charge has the spin that a search for lower electronic states found in our DFT code, and keeps it with the hole. Of the charges that stayed at the defect, those given are up to three that HSE06 has lowest as the Fermi level crosses the gap of Si, with the one at its top, and the neutral one of a bare O vacancy. None under −4 was tried, and those over +4 only for some impurities and added protons. The defect's own images are removed by that model too, with static permittivities, and its cell is lined up with the clean stack at the far atoms. The PAW files are H, Hf_sv_GW, O, Si_GW and Zr_sv. VASP's warning from BRMIX comes once, as a charged cell's run starts from neutral atoms' densities, and is harmless there. Where mixing didn't settle, a run went on by direct minimisation, and any error from FEXCP is that first try's.", "known_errors": "Against measurements, this study's HSE06 values (r²SCAN's at metals) were off on average by 0.32 eV (28.4%) in 55 shifts of atoms at interfaces or defects (with the right sign in 50 of the 51 of 0.3 eV or more), 0.33 eV (12.1%) in 16 shifts between layers (with the right sign in 16 of the 16 of 0.3 eV or more) and 0.42 eV (42% of a typical shift of 1 eV) in 38 lines counted from another element's or from a metal's Fermi level. Our marks are 25% with nine right signs in ten for each of the first two groups, and 0.5 eV for the third. By those, the first misses. Without GeO₂'s values, whose miss led us to change Ge's PAW file, the first group was 0.29 eV (26.6%) off, and the first misses. 49 more measured values have no calculated one. A measured peak's assignment to a bonding is itself often inferred, and some were measured on another shell, as Ga's and Ge's 3d. Of the shifts in the first two groups, O's 12 were 0.50 eV (32.1%) off; Si's 36 were 0.20 eV (10.8%) off. As a test of the frozen core, HSE06's shifts between gas molecules were set against all-electron ΔSCF in PySCF: O 1s was, on average over 15 shifts, 0.02 eV (1%) off; Si 2p was, on average over 5 shifts, 0.26 eV (12%) too large. In r²SCAN, a cell of twice the area moved six shifts in three clean stacks by up to 0.04 eV (4% of a shift of 1 eV), and a 4 × 4 mesh of k-points by up to 0.01. A shift between two layers includes this model's interface dipole. Its error can only be judged from the band offsets, which have the functional's own error too. In our DFT code's HSE06 its barrier for holes from Si into amorphous SiO₂, as a mean over its interfaces, is 0.60 eV (13%) under the median of 4 laboratories' measurements. Over this study's defects the size checks average 0.02, 0.03 and 0.07 eV at charges 0, ±1 and ±2 (about 9, 3 and 6% of the initial-state changes), though far-reaching forms have none. At ±3 and ±4, where few have one, the correction for the defect's images averages 0.4 eV (25%). No higher charge has one, so those are the least sure. ", "notes": ["With the defect in charge −1, O276 lies 1.6 Å from its own site in the clean stack.", "A hole and its periodic images can pull an empty level under the filled ones, and the lowest state then has electrons in that level, which sudden photoemission need not put there. Where that happened or was likely, or the run didn't settle, the value is instead that of the state which direct minimisation reaches from the ground state's orbitals, with no empty bands, of which VASP warns. That is so in HSE06, r²SCAN and PBEsol for O270 in the clean stack, and in r²SCAN and PBEsol for O196 in the clean stack, O142 in the clean stack and O157 in charge −1, and in PBEsol for O157 in charge +1 and Si131 in charge +1."], "conventions": "A shift is positive where the binding energy is higher, and counts from a layer's mean line in the clean stack: O 1s from that of the amorphous SiO₂ between interfaces 1 and 2 and Si 2p from that of the Si. A mean line is that of the layer's regular inner atoms, with their mean initial state and the mean screening of up to three of them. A shift's initial-state part is that of the core's Kohn–Sham level in the ground state, and its final-state part is the rest, which comes from how the hole is screened. Each binding energy is calculated as a difference from the same line in a gas, and put on an absolute scale by the measured O 1s at 539.9 eV in H₂O (as given in Huang, J. Chem. Theory Comput., 20, 7990, 2024) and Si 2p at 107.3 eV in SiH₄ (as given in Ozaki, arXiv:1607.05544, 2016). A shift uses no measured value. The valence edge of Si is its bulk's, at the layer's middle in the clean stack, in each functional's own bands, and a crystal's includes spin–orbit coupling. Its distance from this cell's last filled level is our DFT code's, with r²SCAN's for PBEsol. A measurement from the Fermi level is higher by that level's height over the edge. An IAO charge is an atom's charge in our DFT code's intrinsic atomic orbitals, in HSE06, without the hole. Atoms keep their numbers in the clean stack. A depth counts from the plane that divides two layers, which an interface's own atoms can lie on either side of. Interface 1 is the upper (001) face of Si under SiO₂. Interface 2 is the first interface of SiO₂ with Hf₀.₅Zr₀.₅O₂. Interface 3 is the second interface of SiO₂ with Hf₀.₅Zr₀.₅O₂. Interface 4 is the lower (001) face of Si under SiO₂. Added atoms follow the last. A change is an atom's binding energy with the defect, less its own in the clean stack. Places in Å count from the defect's centre, with z across the layers. In the model of the images the defect is three Gaussian charges of either sign, at that centre and 4 Å above and below it, which add up to its own and are fitted to the far atoms' levels. A size check is what a cell of twice the area, relaxed again, would add to a line's initial-state part, going by the potential at that atom in our DFT code's HSE06. The values don't include it.", "mean_lines_of_the_clean_stack": [{"line": "Si 2p", "layer": "Si", "inner_atoms": 64, "of_which_a_hole_counts_in_the_mean": 1, "shift_eV": "the zero", "Si 2p binding energy from the valence edge of Si, eV": {"HSE06": 99.13, "r²SCAN": 99.28, "PBEsol": 99.59}, "standard_deviation_of_their_initial_state_shifts_in_PBEsol_eV": 0.07, "slope_of_the_layer's_initial_state_shifts_along_z_in_PBEsol_eV_per_nm": 0.03, "part of the line that is screening by the other layers, in the continuum model, eV": 0.02}, {"line": "Si 2p", "layer": "amorphous SiO₂ between interfaces 1 and 2", "inner_atoms": 9, "of_which_a_hole_counts_in_the_mean": 3, "shift_eV": {"HSE06": 3.72, "r²SCAN": 3.81, "PBEsol": 3.43}, "Si 2p binding energy from the valence edge of Si, eV": {"HSE06": 102.85, "r²SCAN": 103.09, "PBEsol": 103.02}, "standard_deviation_of_their_initial_state_shifts_in_PBEsol_eV": 0.22, "slope_of_the_layer's_initial_state_shifts_along_z_in_PBEsol_eV_per_nm": -0.39, "part of the line that is screening by the other layers, in the continuum model, eV": -0.54}, {"line": "O 1s", "layer": "amorphous SiO₂ between interfaces 1 and 2", "inner_atoms": 14, "of_which_a_hole_counts_in_the_mean": 3, "shift_eV": "the zero", "O 1s binding energy from the valence edge of Si, eV": {"HSE06": 531.98, "r²SCAN": 532.29, "PBEsol": 532.45}, "standard_deviation_of_their_initial_state_shifts_in_PBEsol_eV": 0.16, "slope_of_the_layer's_initial_state_shifts_along_z_in_PBEsol_eV_per_nm": -0.39, "part of the line that is screening by the other layers, in the continuum model, eV": -0.53}, {"line": "O 1s", "layer": "amorphous Hf₀.₅Zr₀.₅O₂", "inner_atoms": 27, "of_which_a_hole_counts_in_the_mean": 3, "shift_eV": {"HSE06": -1.46, "r²SCAN": -1.52, "PBEsol": -1.44}, "O 1s binding energy from the valence edge of Si, eV": {"HSE06": 530.52, "r²SCAN": 530.77, "PBEsol": 531.01}, "standard_deviation_of_their_initial_state_shifts_in_PBEsol_eV": 0.22, "slope_of_the_layer's_initial_state_shifts_along_z_in_PBEsol_eV_per_nm": 0.14, "part of the line that is screening by the other layers, in the continuum model, eV": 0.01}, {"line": "Si 2p", "layer": "amorphous SiO₂ between interfaces 3 and 4", "inner_atoms": 8, "of_which_a_hole_counts_in_the_mean": 3, "shift_eV": {"HSE06": 3.92, "r²SCAN": 4.01, "PBEsol": 3.6}, "Si 2p binding energy from the valence edge of Si, eV": {"HSE06": 103.05, "r²SCAN": 103.29, "PBEsol": 103.19}, "standard_deviation_of_their_initial_state_shifts_in_PBEsol_eV": 0.53, "slope_of_the_layer's_initial_state_shifts_along_z_in_PBEsol_eV_per_nm": -0.11, "part of the line that is screening by the other layers, in the continuum model, eV": -0.56}, {"line": "O 1s", "layer": "amorphous SiO₂ between interfaces 3 and 4", "inner_atoms": 16, "of_which_a_hole_counts_in_the_mean": 3, "shift_eV": {"HSE06": 0.0, "r²SCAN": -0.01, "PBEsol": -0.03}, "O 1s binding energy from the valence edge of Si, eV": {"HSE06": 531.97, "r²SCAN": 532.28, "PBEsol": 532.43}, "standard_deviation_of_their_initial_state_shifts_in_PBEsol_eV": 0.32, "slope_of_the_layer's_initial_state_shifts_along_z_in_PBEsol_eV_per_nm": -0.11, "part of the line that is screening by the other layers, in the continuum model, eV": -0.56}], "the_same_atoms_in_the_clean_stack": [{"atom": "O157", "place": "2.2 Å into the amorphous SiO₂ from interface 3", "bonds_angstrom": {"Si203": 1.618, "Zr278": 1.956}, "bond_angles_degrees": [131], "iao_charge": -0.84, "O 1s shift, eV": {"HSE06": -1.5, "r²SCAN": -1.5, "PBEsol": -1.45}, "parts_of_PBEsol's_shift_eV": {"initial_state": -0.68, "final_state": -0.77}}, {"atom": "Si131", "place": "2.6 Å into the amorphous SiO₂ from interface 3", "bonds_angstrom": {"O161": 1.601, "O213": 1.611, "O276": 1.659, "O258": 1.677}, "iao_charge": 1.83, "Si 2p shift, eV": {"HSE06": 4.64, "r²SCAN": 4.7, "PBEsol": 4.26}, "parts_of_PBEsol's_shift_eV": {"initial_state": 2.28, "final_state": 1.98}}, {"atom": "O276", "place": "2.8 Å into the amorphous SiO₂ from interface 4", "bonds_angstrom": {"Si131": 1.659, "Si243": 1.667}, "bond_angles_degrees": [165], "iao_charge": -0.9, "O 1s shift, eV": {"HSE06": 0.49, "r²SCAN": 0.47, "PBEsol": 0.44}, "parts_of_PBEsol's_shift_eV": {"initial_state": 0.72, "final_state": -0.28}}], "with_the_defect": [{"charge": "+1", "net_spin_moment_mu_B": 0, "Fermi levels at which our DFT code's HSE06 has it lowest of the charges that stayed at the defect, in eV over the valence edge of Si where that layer comes nearest, in a gap of 1.13 eV": [0.0], "place": "2.8 Å into the amorphous SiO₂ from interface 3", "new_bonds_angstrom": {"O157–H290": 0.98}, "atoms_with_a_hole": [{"atom": "O157", "which": "bonded to the added H", "place": "2.3 Å into the amorphous SiO₂ from interface 3", "bonds_angstrom": {"H290": 0.975, "Si203": 1.697, "Zr278": 2.217}, "bond_angles_degrees": [114, 118, 125], "iao_charge": -0.8, "O 1s shift, eV": {"HSE06": 1.55, "r²SCAN": 1.47, "PBEsol": 1.33}, "parts_of_PBEsol's_shift_eV": {"initial_state": 1.38, "final_state": -0.05}, "change_eV": {"HSE06": 3.05, "r²SCAN": 2.97, "PBEsol": 2.78}, "parts_of_PBEsol's_change_eV": {"initial_state": 2.06, "final_state": 0.72}, "size_check_eV": 0.02}, {"atom": "Si131", "which": "3.9 Å from the defect's centre", "place": "2.6 Å into the amorphous SiO₂ from interface 3", "bonds_angstrom": {"O161": 1.598, "O213": 1.61, "O276": 1.668, "O258": 1.675}, "iao_charge": 1.83, "Si 2p shift, eV": {"HSE06": 4.93, "r²SCAN": 4.98, "PBEsol": 4.53}, "parts_of_PBEsol's_shift_eV": {"initial_state": 2.55, "final_state": 1.98}, "change_eV": {"HSE06": 0.3, "r²SCAN": 0.28, "PBEsol": 0.27}, "parts_of_PBEsol's_change_eV": {"initial_state": 0.27, "final_state": 0.0}, "size_check_eV": -0.01}, {"atom": "O276", "which": "2.7 Å from the defect's centre", "place": "2.8 Å into the amorphous SiO₂ from interface 4", "bonds_angstrom": {"Si243": 1.665, "Si131": 1.668}, "bond_angles_degrees": [164], "iao_charge": -0.9, "O 1s shift, eV": {"HSE06": 0.92, "r²SCAN": 0.89, "PBEsol": 0.81}, "parts_of_PBEsol's_shift_eV": {"final_state": -0.32}, "change_eV": {"HSE06": 0.44, "r²SCAN": 0.42, "PBEsol": 0.38}, "parts_of_PBEsol's_change_eV": {"initial_state": 0.41, "final_state": -0.03}, "size_check_eV": 0.0}], "near_atoms_angstrom": {"H290": [0.0, 0.0, 0.0], "O157": [-0.35, 0.79, -0.44], "O194": [0.55, -1.71, 0.37], "Si203": [-0.4, 2.17, 0.55], "O113": [-0.01, 1.54, 1.98], "Si243": [-0.93, -2.47, 0.51], "O276": [-2.25, -1.52, 0.15], "Si228": [2.23, -1.58, 0.44], "Zr278": [-0.34, 0.84, -2.66], "O209": [2.54, -1.05, -1.09], "O112": [2.55, -0.58, 1.68], "O235": [0.62, -1.0, -2.88], "O145": [1.85, 1.57, -2.0], "O180": [-1.93, 2.59, 0.7], "O155": [0.57, 3.25, -0.14], "Si181": [1.96, -1.77, -2.43], "O186": [-2.48, 1.42, -2.33], "Si131": [-3.78, -0.96, -0.21]}, "PBEsol's initial-state changes of the near atoms' lines, with no hole, eV": {"O157 1s": 2.06, "O194 1s": 0.81, "Si203 2p": 0.85, "O113 1s": 0.56, "Si243 2p": 0.37, "O276 1s": 0.41, "Si228 2p": 0.5, "Zr278 3d": 0.59, "O209 1s": 0.34, "O112 1s": 0.32, "O235 1s": 0.29, "O145 1s": 0.38, "O180 1s": 0.55, "O155 1s": 0.51, "Si181 2p": 0.24, "O186 1s": 0.37}}, {"charge": "−1", "net_spin_moment_mu_B": 0, "place": "2.5 Å into the amorphous SiO₂ from interface 3", "new_bonds_angstrom": {"Si6–O276": 1.72, "Si131–H290": 1.45}, "broken_bonds_angstrom": {"Si6–Si16": 2.95, "Si131–O276": 3.42}, "atoms_with_a_hole": [{"atom": "O157", "which": "3.1 Å from the defect's centre", "place": "2.2 Å into the amorphous SiO₂ from interface 3", "bonds_angstrom": {"Si203": 1.626, "Zr278": 1.937}, "bond_angles_degrees": [130], "iao_charge": -0.82, "O 1s shift, eV": {"HSE06": -1.52, "r²SCAN": -1.54, "PBEsol": -1.48}, "parts_of_PBEsol's_shift_eV": {"initial_state": -0.67, "final_state": -0.81}, "change_eV": {"HSE06": -0.02, "r²SCAN": -0.04, "PBEsol": -0.03}, "parts_of_PBEsol's_change_eV": {"initial_state": 0.0, "final_state": -0.03}, "size_check_eV": -0.01}, {"atom": "Si131", "which": "bonded to the added H", "place": "2.3 Å into the amorphous SiO₂ from interface 3", "bonds_angstrom": {"H290": 1.452, "O213": 1.586, "O161": 1.597, "O258": 1.691}, "iao_charge": 1.55, "Si 2p shift, eV": {"HSE06": 3.35, "r²SCAN": 3.42, "PBEsol": 3.06}, "parts_of_PBEsol's_shift_eV": {"final_state": 1.93}, "change_eV": {"HSE06": -1.29, "r²SCAN": -1.28, "PBEsol": -1.2}, "parts_of_PBEsol's_change_eV": {"initial_state": -1.14, "final_state": -0.06}, "size_check_eV": -0.02}, {"atom": "O276", "which": "2.3 Å from the defect's centre", "place": "1.4 Å into the amorphous SiO₂ from interface 4", "bonds_angstrom": {"Si243": 1.595, "Si6": 1.721}, "bond_angles_degrees": [149], "iao_charge": -0.93, "O 1s shift, eV": {"HSE06": -1.44, "r²SCAN": -1.43, "PBEsol": -1.36}, "parts_of_PBEsol's_shift_eV": {"initial_state": -0.58, "final_state": -0.78}, "change_eV": {"HSE06": -1.93, "r²SCAN": -1.91, "PBEsol": -1.8}, "parts_of_PBEsol's_change_eV": {"initial_state": -1.3, "final_state": -0.5}, "size_check_eV": 0.03}], "near_atoms_angstrom": {"H290": [0.0, 0.0, 0.0], "Si131": [-1.37, 0.44, -0.2], "O276": [0.96, -1.15, 1.74], "O258": [-1.51, 0.54, -1.88], "H116": [-0.19, 0.82, 2.38], "O213": [-1.63, 1.91, 0.32], "O161": [-2.49, -0.54, 0.39], "O157": [2.26, 2.03, -0.29], "Si6": [0.08, -0.47, 3.06], "Si243": [2.29, -1.84, 1.19], "O232": [1.94, -2.54, -0.26], "Si222": [-0.53, 1.4, -2.9], "O191": [0.83, 0.54, -3.13], "O186": [0.14, 2.66, -2.15], "O194": [3.55, -0.88, 0.82], "Zr278": [2.3, 2.0, -2.23], "Si185": [-3.14, -1.97, 0.79]}, "PBEsol's initial-state changes of the near atoms' lines, with no hole, eV": {"Si131 2p": -1.14, "O276 1s": -1.3, "O258 1s": 0.03, "O213 1s": -0.29, "O161 1s": -0.08, "O157 1s": 0.0, "Si6 2p": 0.4, "Si243 2p": -1.02, "O232 1s": -0.13, "Si222 2p": 0.05, "O191 1s": 0.02, "O186 1s": -0.03, "O194 1s": -0.47, "Zr278 3d": -0.07, "Si185 2p": -0.33}}], "agreement_of_the_functionals_on_the_changes": {"margin": 0.1, "all methods": {"on_each_atom's_sign": {"agree": 5, "disagree": 0, "too_close_to_tell": 1}, "on_each_pair's_order": {"agree": 15, "disagree": 0}}, "r²SCAN against HSE06": {"on_each_atom's_sign": {"agree": 5, "disagree": 0, "too_close_to_tell": 1}, "on_each_pair's_order": {"agree": 15, "disagree": 0}, "mean_difference": -0.0183, "mean_absolute_difference_as_percent_of_the_mean_size": 2.4, "mean_absolute_difference_in_changes_between_atoms_as_percent_of_their_mean_size": 1.9}, "PBEsol against HSE06": {"on_each_atom's_sign": {"agree": 5, "disagree": 0, "too_close_to_tell": 1}, "on_each_pair's_order": {"agree": 15, "disagree": 0}, "mean_difference": -0.025, "mean_absolute_difference_as_percent_of_the_mean_size": 8.4, "mean_absolute_difference_in_changes_between_atoms_as_percent_of_their_mean_size": 8.1}}, "median minutes for one hole on 32 CPUs, with each functional starting from the last one's orbitals": {"PBEsol": 6.4, "r²SCAN": 8.4, "HSE06": 55.8}, "run_times": ["single points of the ground state in VASP, in PBEsol, then r²SCAN, then HSE06, 3 runs (289 to 290 atoms): 3,960 to 6,890 s each on 32 vCPUs (AMD EPYC).", "single points with a core hole in VASP, in PBEsol, then r²SCAN, then HSE06, 24 runs (289 to 290 atoms): 3,311 to 9,223 s each on 32 vCPUs (AMD EPYC, Intel Xeon).", "single points with a core hole and no empty bands in VASP, from PBEsol's ground state, in PBEsol, then r²SCAN, then HSE06 (289 atoms): 13,271 s on 32 vCPUs (AMD EPYC).", "single points with a core hole and no empty bands in VASP, from PBEsol's ground state, in PBEsol, then r²SCAN, 3 runs (289 to 290 atoms): 1,214 to 1,778 s each on 32 vCPUs (AMD EPYC).", "single points with a core hole and no empty bands in VASP, from PBEsol's ground state, in PBEsol, 2 runs (290 atoms): 718 to 739 s each on 32 vCPUs (AMD EPYC, Intel Xeon)."]}